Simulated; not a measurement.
{"formula": "Co3Rh2", "space_group": "Immm", "property": "Bader charges", "method": {"name": "r²SCAN, with Bader's analysis of the density", "program": "our DFT code", "known_error": "In our tests on over 100 crystals, our DFT code's and VASP's mean charges of an element differed by 0.01 e in the median, and by about 0.3 e at most, in perchlorates, where our DFT code's match a calculation with all the electrons."}, "notes": ["Sites are numbered by element in the order of the structure's list, and are given only where an element's atoms differ by 0.05 e or more.", "A Bader charge is not an oxidation state: in a salt it's usually smaller, and in an alloy it also counts how the atoms share the space.", "Our own script averages the atoms' charges, and gives any maximum of the density on a bond between two like atoms of a non-metal or metalloid to those atoms.", "Electrons between the atoms, as in an electride, count as an atom's unless the density has a maximum there.", "The remaining notes are on the crystal's structure and ground state.", "r²SCAN puts the magnetic metals Cr, Fe and Co too low in energy beside many of their compounds, so one that has been made can seem unstable, most of all where that element is among its competing phases.", "r²SCAN can give a metal moments that are too large, or that the real one lacks, and can choose the wrong order."], "caution": "The crystal's structure or ground state is in some doubt; see the notes after the results.", "values": {"mean_charges_e": {"Co": 0.29, "Rh": -0.43}, "charges_of_unlike_sites_e": {"Co1": 0.36, "Co2": 0.25}, "mean_basin_volumes_Å3": {"Co": 10.6, "Rh": 15.1}}, "structure": {"cell": {"a": 2.66, "b": 3.534, "c": 13.174}, "sites": [["Co", "2a", 0, 0, 0], ["Co", "4i", 0, 0, 0.2027], ["Rh", "4i", 0, 0, 0.3962]], "relaxed_in": "r²SCAN", "starting_structure": "a calculated one from the Alexandria database"}, "ground_state": {"method": "r²SCAN", "program": "our DFT code", "energy_above_hull_meV_per_atom": 44, "magnetic_order": "ferromagnetic"}, "notes_on_the_results": {"notes": ["The remaining notes are on the crystal's structure and ground state.", "The ground state leaves out spin–orbit coupling, which is strong on Rh, and can change or remove the moments, and with them the order and any gap."]}, "run_times": {"this_property": ["Our DFT code, r²SCAN single point with Bader charges (5 atoms, 1,620 k-points, spin-polarised): 2.5 min on 4 vCPUs (Intel Xeon)."]}}